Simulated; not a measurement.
{"formula": "Pd5ZnP", "space_group": "P4/mmm", "property": "Raman spectrum", "method": {"name": "harmonic modes at Γ, from force constants by perturbation theory in r²SCAN", "program": "The DFT code, with our own scripts for the modes and their symmetries", "known_error": "In our tests on 8 metals, half of 23 measured Raman lines were met within 2.1%, but three were 13 to 15% off."}, "notes": ["The lines' areas aren't calculated.", "The k-points can move a metal's low modes far: in our tests a denser mesh raised one by half in one metal, and made a large imaginary one real in another."], "caution": "Some of these results are doubtful; see the notes after them.", "structure": {"cell": {"a": 3.893, "c": 6.797}, "sites": [["Pd", "1a", 0, 0, 0], ["Pd", "4i", 0, 0.5, 0.2922], ["Zn", "1c", 0.5, 0.5, 0], ["P", "1b", 0, 0, 0.5]], "relaxed_in": "r²SCAN", "starting_structure": "a calculated one from the Materials Project"}, "values": {"lines_allowed_by_symmetry": 4, "strongest_line_cm-1": null, "strongest_line_percent_of_area": null, "strongest_line_efficiency_1e-9_per_cm_per_sr": null, "total_efficiency_1e-9_per_cm_per_sr": null, "lines": [{"frequency_cm-1": 78, "symmetry": "Eg", "kinetic_energy_and_motion": "Pd 100%"}, {"frequency_cm-1": 163, "symmetry": "B1g", "kinetic_energy_and_motion": "Pd 100%"}, {"frequency_cm-1": 175, "symmetry": "A1g", "kinetic_energy_and_motion": "Pd 100%"}, {"frequency_cm-1": 205, "symmetry": "Eg", "kinetic_energy_and_motion": "Pd 100%"}], "optical_modes_by_where_symmetry_allows_them": {"Raman": "A1g + B1g + 2Eg", "infrared": "3A2u + 4Eu", "neither Raman nor infrared": "B2u"}}, "ground_state": {"method": "r²SCAN", "program": "dft", "energy_above_hull_meV_per_atom": 0, "magnetic_order": "none"}, "notes_on_the_results": {"notes": ["In r²SCAN the crystal has no gap, so any laser would be in resonance.", "A separate calculation of its harmonic spectrum, by frozen waves, found no imaginary mode at its own wavevectors."]}, "run_times": {"this_property": ["r²SCAN DFPT Γ-point phonons with their ground state (7 atoms, 810 k-points): 8.2 min on 16 vCPUs (AMD EPYC)."]}}